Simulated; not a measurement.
{"series": "recombinative desorption, as the cover of the other sites changes (reaction: H* + H* → H₂(g); crystal: Si; face: (001)-2×1; a guest atom: with one Sn atom in the nearest like top site that isn't bonded to the site; at the two atoms of one dimer (Si–H and Si–H))", "what_changes": "the cover of the other sites", "about": "These values are gathered from the members' own records, and the series may have further members that aren't given here. A pair of members is compared in the methods that have both. The methods disagree on it if two put it in opposite orders, each by more than any stated margin, and it's otherwise too close to tell if one is within that margin. Signs are counted likewise. A percentage is null where the mean size is within the margin. Agreement between methods doesn't show that they're right.", "quantities": [{"quantity": "the barrier from the lowest earlier minimum on the surface to the saddle, in eV", "methods_and_checks": ["Plane-wave PAW DFT on slabs in the DFT code, with no zero-point terms. A learned potential proposed the structures, r²SCAN+rVV10 converged them, and any other method is a single point on those. This sort of step missed our check against measurements. Against 6 measured barriers to the desorption of H₂ from Si, Ge and diamond, and of HCl and HBr from Ge, with zero-point terms added and the lowest of our mechanisms for each, r²SCAN+rVV10 was off by 0.33 eV on average (15% of their mean size), and too high in 4. On the same structures the error was 0.34 eV (15%) in HSE06-D3(BJ), 0.43 eV (19%) in rev-vdW-DF2, 0.49 eV (21%) in RPBE. Of 8 differences over 0.3 eV between those cases, r²SCAN+rVV10 had the right sign in 8, and was off by 0.63 eV (39%) on average. Most of the references rest on desorption peaks with an assumed prefactor, and are uncertain by about 15%. The largest misses, on diamond, are each for one mechanism. RPBE has no dispersion term, so can put a state that dispersion binds, as it does a large adsorbed molecule, far too high. The methods' agreement is therefore also counted without it."], "members": [{"member": "H", "r²SCAN+rVV10": 2.68, "HSE06-D3(BJ)": 2.64, "rev-vdW-DF2": 2.51, "RPBE": 2.53}, {"member": "none", "r²SCAN+rVV10": 2.45, "HSE06-D3(BJ)": 2.41, "rev-vdW-DF2": 2.3, "RPBE": 2.31}], "agreement": {"margin": 0.03, "all methods but RPBE": {"on_each_member's_sign": {"agree": 2, "disagree": 0}, "on_each_pair's_order": {"agree": 1, "disagree": 0}}, "all methods": {"on_each_member's_sign": {"agree": 2, "disagree": 0}, "on_each_pair's_order": {"agree": 1, "disagree": 0}}, "HSE06-D3(BJ) against r²SCAN+rVV10": {"on_each_member's_sign": {"agree": 2, "disagree": 0}, "on_each_pair's_order": {"agree": 1, "disagree": 0}, "mean_difference": -0.04, "mean_absolute_difference_as_percent_of_the_mean_size": 1.6, "mean_absolute_difference_in_changes_between_members_as_percent_of_their_mean_size": 0.0}, "rev-vdW-DF2 against r²SCAN+rVV10": {"on_each_member's_sign": {"agree": 2, "disagree": 0}, "on_each_pair's_order": {"agree": 1, "disagree": 0}, "mean_difference": -0.16, "mean_absolute_difference_as_percent_of_the_mean_size": 6.2, "mean_absolute_difference_in_changes_between_members_as_percent_of_their_mean_size": 8.7}, "RPBE against r²SCAN+rVV10": {"on_each_member's_sign": {"agree": 2, "disagree": 0}, "on_each_pair's_order": {"agree": 1, "disagree": 0}, "mean_difference": -0.145, "mean_absolute_difference_as_percent_of_the_mean_size": 5.7, "mean_absolute_difference_in_changes_between_members_as_percent_of_their_mean_size": 4.3}}}, {"quantity": "the largest rise on the whole way from the reactants to the products, any desorption included, in eV", "methods_and_checks": ["Plane-wave PAW DFT on slabs in the DFT code, with no zero-point terms. A learned potential proposed the structures, r²SCAN+rVV10 converged them, and any other method is a single point on those. This sort of step missed our check against measurements. Against 6 measured barriers to the desorption of H₂ from Si, Ge and diamond, and of HCl and HBr from Ge, with zero-point terms added and the lowest of our mechanisms for each, r²SCAN+rVV10 was off by 0.33 eV on average (15% of their mean size), and too high in 4. On the same structures the error was 0.34 eV (15%) in HSE06-D3(BJ), 0.43 eV (19%) in rev-vdW-DF2, 0.49 eV (21%) in RPBE. Of 8 differences over 0.3 eV between those cases, r²SCAN+rVV10 had the right sign in 8, and was off by 0.63 eV (39%) on average. Most of the references rest on desorption peaks with an assumed prefactor, and are uncertain by about 15%. The largest misses, on diamond, are each for one mechanism. RPBE has no dispersion term, so can put a state that dispersion binds, as it does a large adsorbed molecule, far too high. The methods' agreement is therefore also counted without it."], "members": [{"member": "H", "r²SCAN+rVV10": 2.68, "HSE06-D3(BJ)": 2.64, "rev-vdW-DF2": 2.51, "RPBE": 2.53}, {"member": "none", "r²SCAN+rVV10": 2.45, "HSE06-D3(BJ)": 2.41, "rev-vdW-DF2": 2.3, "RPBE": 2.31}], "agreement": {"margin": 0.03, "all methods but RPBE": {"on_each_member's_sign": {"agree": 2, "disagree": 0}, "on_each_pair's_order": {"agree": 1, "disagree": 0}}, "all methods": {"on_each_member's_sign": {"agree": 2, "disagree": 0}, "on_each_pair's_order": {"agree": 1, "disagree": 0}}, "HSE06-D3(BJ) against r²SCAN+rVV10": {"on_each_member's_sign": {"agree": 2, "disagree": 0}, "on_each_pair's_order": {"agree": 1, "disagree": 0}, "mean_difference": -0.04, "mean_absolute_difference_as_percent_of_the_mean_size": 1.6, "mean_absolute_difference_in_changes_between_members_as_percent_of_their_mean_size": 0.0}, "rev-vdW-DF2 against r²SCAN+rVV10": {"on_each_member's_sign": {"agree": 2, "disagree": 0}, "on_each_pair's_order": {"agree": 1, "disagree": 0}, "mean_difference": -0.16, "mean_absolute_difference_as_percent_of_the_mean_size": 6.2, "mean_absolute_difference_in_changes_between_members_as_percent_of_their_mean_size": 8.7}, "RPBE against r²SCAN+rVV10": {"on_each_member's_sign": {"agree": 2, "disagree": 0}, "on_each_pair's_order": {"agree": 1, "disagree": 0}, "mean_difference": -0.145, "mean_absolute_difference_as_percent_of_the_mean_size": 5.7, "mean_absolute_difference_in_changes_between_members_as_percent_of_their_mean_size": 4.3}}}, {"quantity": "the reaction energy, in eV", "methods_and_checks": ["Plane-wave PAW DFT on slabs in the DFT code, with no zero-point terms. A learned potential proposed the structures, r²SCAN+rVV10 converged them, and any other method is a single point on those. This sort of step missed our check against measurements. Against 6 measured barriers to the desorption of H₂ from Si, Ge and diamond, and of HCl and HBr from Ge, with zero-point terms added and the lowest of our mechanisms for each, r²SCAN+rVV10 was off by 0.33 eV on average (15% of their mean size), and too high in 4. On the same structures the error was 0.34 eV (15%) in HSE06-D3(BJ), 0.43 eV (19%) in rev-vdW-DF2, 0.49 eV (21%) in RPBE. Of 8 differences over 0.3 eV between those cases, r²SCAN+rVV10 had the right sign in 8, and was off by 0.63 eV (39%) on average. Most of the references rest on desorption peaks with an assumed prefactor, and are uncertain by about 15%. The largest misses, on diamond, are each for one mechanism. RPBE has no dispersion term, so can put a state that dispersion binds, as it does a large adsorbed molecule, far too high. The methods' agreement is therefore also counted without it."], "members": [{"member": "H", "r²SCAN+rVV10": 2.21, "HSE06-D3(BJ)": 2.19, "rev-vdW-DF2": 1.95, "RPBE": 1.82}, {"member": "none", "r²SCAN+rVV10": 2.03, "HSE06-D3(BJ)": 1.98, "rev-vdW-DF2": 1.77, "RPBE": 1.62}], "agreement": {"margin": 0.03, "all methods but RPBE": {"on_each_member's_sign": {"agree": 2, "disagree": 0}, "on_each_pair's_order": {"agree": 1, "disagree": 0}}, "all methods": {"on_each_member's_sign": {"agree": 2, "disagree": 0}, "on_each_pair's_order": {"agree": 1, "disagree": 0}}, "HSE06-D3(BJ) against r²SCAN+rVV10": {"on_each_member's_sign": {"agree": 2, "disagree": 0}, "on_each_pair's_order": {"agree": 1, "disagree": 0}, "mean_difference": -0.035, "mean_absolute_difference_as_percent_of_the_mean_size": 1.7, "mean_absolute_difference_in_changes_between_members_as_percent_of_their_mean_size": 16.7}, "rev-vdW-DF2 against r²SCAN+rVV10": {"on_each_member's_sign": {"agree": 2, "disagree": 0}, "on_each_pair's_order": {"agree": 1, "disagree": 0}, "mean_difference": -0.26, "mean_absolute_difference_as_percent_of_the_mean_size": 12.3, "mean_absolute_difference_in_changes_between_members_as_percent_of_their_mean_size": 0.0}, "RPBE against r²SCAN+rVV10": {"on_each_member's_sign": {"agree": 2, "disagree": 0}, "on_each_pair's_order": {"agree": 1, "disagree": 0}, "mean_difference": -0.4, "mean_absolute_difference_as_percent_of_the_mean_size": 18.9, "mean_absolute_difference_in_changes_between_members_as_percent_of_their_mean_size": 11.1}}}]}